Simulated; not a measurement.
{"formula": "Sr2MnMoO6", "space_group": "I4/m", "property": "refractive index and optical absorption", "method": {"name": "r²SCAN+U by independent particles, moved to HSE06's gap, without excitons, local fields, phonons or spin–orbit coupling", "program": "dft", "known_error": "We have no test on magnets, and in our tests on 54 other crystals with direct gaps over 1.2 eV, it missed the refractive index measured below the gap by 3% on average."}, "notes": ["Those differ slightly, which adds to the error of any difference between the runs, and can by itself fail a check.", "In a magnet one shift for all transitions is crude, and those within an ion's own shell, which colour many such crystals, are missing. Its magnetic order, with its orbitals, has less symmetry than the given structure, and so adds to any difference between polarisations. Domains, or warmth, would average that part out.", "The onsets share the error of HSE06's gap. In our tests on 44 magnetic insulators of 3d metals, HSE06 missed the measured gap, mostly an edge of absorption, by 0.7 eV on average, and was usually too wide.", "The remaining notes are on the crystal's structure and ground state.", "The gap in r²SCAN+U may be too narrow, but a U on Mo or W can also open a gap in a crystal that is really a metal.", "r²SCAN+U can choose the wrong magnetic order, or give one to a crystal that really has none."], "caution": "Some of these results are doubtful; see the notes after them.", "structure": {"cell": {"a": 5.489, "c": 8.206}, "sites": [["Sr", "4d", 0, 0.5, 0.25], ["Mn", "2a", 0, 0, 0], ["Mo", "2b", 0, 0, 0.5], ["O", "4e", 0, 0, 0.2695], ["O", "8h", 0.2008, 0.2904, 0]], "relaxed_in": "r²SCAN+U (U = 1.7 eV on Mn and 2.7 eV on Mo)", "starting_structure": "a calculated one from the Materials Project"}, "values": {"refractive_index_at_long_wavelengths": 2.48, "electronic_permittivity": 6.16, "refractive_index_at_589_nm": 2.14, "refractive_index_at_589_nm_by_polarisation": {"across c": 2.0, "along c": 2.4}, "birefringence_at_long_wavelengths": 0.435, "birefringence_at_589_nm": 0.897, "abbe_number": null, "onset_of_direct_absorption_at_1_per_μm_eV": 1.51, "onset_above_band_gap_eV": 0.05, "onset_of_direct_absorption_at_10_per_μm_eV": 1.57, "direct_absorption_at_589_nm_per_μm": 7.7, "efficiency_of_an_ideal_solar_cell_0.5_μm_thick_by_direct_absorption_percent": 30.4}, "ground_state": {"method": "r²SCAN+U", "program": "dft", "energy_above_hull_meV_per_atom": 21, "magnetic_order": "antiferromagnetic"}, "notes_on_the_results": {"notes": ["Every transition is moved up by 0.45 eV, which makes the least direct gap 1.51 eV, as in HSE06. The band gap in HSE06 is 1.46 eV, and without phonons nothing is absorbed between the two.", "The transition across r²SCAN+U's least direct gap is weak: its Kane energy 2|p|²/m is 0.39 eV, as a mean over polarisations (0.58 across c and 0.00 along c). No transition at that point up to 3.0 eV higher has a mean Kane energy of 1 eV. But absorption is strong just above that gap, so the transition across the least direct gap doesn't describe the edge.", "Some polarisation reaches 1 per μm at 1.51 eV, and at 2.00 eV all of them do, a spread of 0.48 eV. By axis, it is first reached at 1.51 eV across c and 2.00 eV along c.", "Up to 9 eV, the mean ε₂, smoothed, has peaks of 5.9 at 1.7 eV, 1.9 at 3.3 eV and 7.1 at 5.0 eV.", "Light of 589 nm lies above the direct gap, so the index there is the real part of a complex one, which we haven't tested and which can change fast with the wavelength. The mean index rises by 0.2072 from 656 to 486 nm, for an Abbe number of 5.5, which doesn't count, since the crystal absorbs at or near those wavelengths.", "The mean indices, the absorption, its onsets and the efficiency are from n and k averaged over the three principal polarisations, whose permittivities are the eigenvalues of the complex tensor. The electronic permittivity is the mean of those eigenvalues in the static limit, and so needn't be the mean index squared. At 589 nm the three polarisations have indices of 1.59, 2.40 and 2.44, and coefficients 4πk/λ of 20, 1.6 and 1.8 per μm. The principal polarisations aren't all linear here, so their indices differ from those of linear ones, which give the birefringence. The calculated state has less symmetry than the space group, so the principal polarisations aren't those that the space group singles out, and this spectrum is that of one domain. A figure across c is from ε averaged over that plane. The onsets that are given for single polarisations are for linear ones, which needn't be these. Where the polarisations differ much, a real film or powder can be far from their mean, depending on its grains' size and orientation.", "Sunlight (AM1.5G) offers 30.3 mA/cm² above the band gap of 1.46 eV, of which a film 500 nm thick on a mirror, with no reflection at its front, absorbs 28.3. With only the radiative loss of a perfect absorber with that gap, a film's efficiency would be 30.4%.", "The order of its spins splits polarisations that the given structure makes alike, so the spread of the onsets is unsure, and the birefringence may owe something to that order.", "HSE06 can hold up moments and open a false gap in a compound of a 4d or 5d metal that is really a metal, as many ruthenates and molybdates are.", "The remaining notes are on the crystal's structure and ground state.", "Started from a learned potential's guess instead, DFT relaxes the crystal into another form, with space group I4/m and 12.82 Å³ per atom, which is 17 meV per atom lower.", "The crystal lies 21 meV per atom above another structure of this formula, a measured one (COD 1532956) in space group P2_1/c."]}, "run_times": {"this_property": ["HSE06 single point with band energies (20 atoms, 32 k-points, bands at 3 k-points, spin-polarised): 70 s on 16 vCPUs (AMD EPYC).", "PBEsol+U single point, 2 runs (20 atoms, 12 k-points, spin-polarised): 5 to 10 s each on 4 vCPUs (AMD EPYC).", "PBEsol+U search for the lowest filling of the orbitals (20 atoms, 12 k-points, spin-polarised, light settings): 45 s on 4 vCPUs (AMD EPYC).", "HSE06 single point with band energies (20 atoms, 32 k-points, bands at 3 k-points, spin-polarised): 3.4 min on 16 vCPUs (AMD EPYC).", "r²SCAN+U single point with independent-particle optics, 2 runs (20 atoms, 150 k-points, spin-polarised): 78 s (1 k-point for the optics, 66 empty bands) and 31 min (96 empty bands) on 16 vCPUs (AMD EPYC).", "Together these used 9.9 vCPU-hours."]}}